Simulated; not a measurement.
{"formula": "Cu3AuGe", "space_group": "Cmcm", "property": "relaxed structure and formation energy", "method": {"name": "r²SCAN", "program": "dft", "known_error": "On alloys and other crystals with few anions or none in our tests, it missed measured formation enthalpies by 0.05 eV per atom and volumes by 1.5% on average. Its competing phases and elements may have used any of our builds. Put on one zero, their energies agreed within 0.13 meV per atom in nine of ten, but about one magnetic run in fifty ended in another state."}, "notes": ["A learned potential took the relaxation's first steps, and DFT finished it. No distortion of lower symmetry was looked for, except any that an order of spins or orbitals brings, so the crystal may be unstable against one.", "The values with spin–orbit coupling rest on a further run, with no atom moved. All the others leave it out.", "The hull is built from a list of measured and predicted phases of these elements, in the same method. Most of those were relaxed by a learned potential and then loosely by DFT, which in a few left the potential's cell as it was.", "In our tests the cohesive energies of 22 transition metals missed by 0.4 eV per atom on average, and a compound carries its elements' errors in proportion.", "The states at the Fermi level are averaged over about 0.1 eV.", "A label such as Cu1 counts that element's sites, in the structure's order.", "The formation energy is relative to fcc Cu, fcc Au and diamond Ge.", "Our list of phases has no other structure of this formula, so none was compared."], "values": {"formation_energy_eV_per_atom": 0.056, "energy_above_hull_meV_per_atom": 89, "cohesive_energy_eV_per_atom": 3.74, "band_gap_eV": 0.0, "states_at_fermi_level_per_eV_per_atom": 0.27, "unenhanced_sommerfeld_coefficient_mJ_per_K2_per_mol_of_atoms": 0.63, "density_g_per_cm3": 11.09, "volume_Å3_per_atom": 13.79, "magnetic_order": "none", "formation_energy_with_spin_orbit_eV_per_atom": 0.05, "band_gap_with_spin_orbit_eV": 0.0, "states_at_fermi_level_with_spin_orbit_per_eV_per_atom": 0.27, "dimensions_of_bonding": 3, "is_polar": false, "nearest_neighbours_Å": {"Cu–Ge": 2.39, "Cu–Au": 2.56}, "neighbours": {"Cu1": "4 Ge (2 at 2.39 and 2 at 2.71 Å), 1 Au at 2.56 Å and 6 Cu (4 at 2.61 and 2 at 2.71 Å)", "Cu2": "3 Ge (2 at 2.57 and 1 at 2.82 Å), 6 Cu (5 at 2.61 to 2.73 and 1 at 3.09 Å) and 4 Au (2 at 2.78 and 2 at 2.89 Å)", "Au": "9 Cu (1 at 2.56, 4 at 2.78 and 4 at 2.89 Å), 1 Ge at 2.59 Å and 2 Au at 2.71 Å [cuboctahedron]", "Ge": "10 Cu at 2.39 to 2.82 Å and 1 Au at 2.59 Å"}, "shortest_distances_of_other_pairs_Å": {"Ge–Ge": 3.66}, "lowest_mixture_of_other_formulas": [{"formula": "Cu3Au", "space_group": "Pm-3m", "share_of_atoms": 0.8, "formation_energy_eV_per_atom": -0.041, "structure_is_from": "the Materials Project"}, {"formula": "Ge", "share_of_atoms": 0.2}], "energy_above_that_mixture_meV_per_atom": 89}, "structure": {"cell": {"a": 3.899, "b": 13.075, "c": 5.408}, "sites": [["Cu", "4c", 0, 0.2024, 0.25], ["Cu", "8f", 0, 0.3817, 0.5028], ["Au", "4c", 0, 0.0064, 0.25], ["Ge", "4c", 0, 0.8082, 0.25]], "relaxed_in": "r²SCAN", "before_relaxation": {"source": "a calculated one from the Alexandria database", "space_group": "Cmcm", "cell": {"a": 3.911, "b": 13.244, "c": 5.524}, "sites": [["Cu", "4c", 0, 0.2012, 0.25], ["Cu", "8f", 0, 0.3834, 0.5027], ["Au", "4c", 0, 0.0053, 0.25], ["Ge", "4c", 0, 0.807, 0.25]]}}, "notes_on_the_results": {"notes": ["No lower state came from starting with parallel spins."]}, "run_times": {"relaxation_and_ground_state": ["The learned potential PET-MAD, first guess at the structure, which DFT may not use (10 atoms): 10 s on 4 vCPUs (Intel Xeon).", "r²SCAN single point, 5 runs (10 atoms): from 8 s (216 k-points, light settings) to 29 s (756 k-points) on 4 vCPUs, summing to 81 s.", "r²SCAN relaxation (10 atoms, 320 k-points, 6 steps): 15 s on 16 vCPUs (AMD EPYC).", "r²SCAN single point with band energies (10 atoms, 320 k-points, bands at 284 k-points): 16 s on 16 vCPUs (AMD EPYC).", "r²SCAN single point with density of states (10 atoms, 144 k-points, 1,152-point k-mesh for the density of states): 11 s on 16 vCPUs (AMD EPYC).", "r²SCAN+SOC single point with density of states (10 atoms, 144 k-points, 1,152-point k-mesh for the density of states): 30 s on 16 vCPUs (AMD EPYC).", "Together these used 25 vCPU-minutes."]}}